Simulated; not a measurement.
{"series": "Core levels of the products of the adsorption of the monoaminosilanes on bare Pt(111)", "what_changes": "the amino group", "about": "These values are gathered from the members' own records, and the series may have further members that aren't given here. A pair of members is compared in the methods that have both. The methods disagree on it if two put it in opposite orders, each by more than any stated margin, and it's otherwise too close to tell if one is within that margin. Signs are counted likewise. A percentage is null where the mean size is within the margin. Agreement between methods doesn't show that they're right.", "quantities": [{"quantity": "Si 2p3/2 binding energy from the Fermi level, in eV", "methods_and_checks": ["Plane-wave PAW DFT in VASP 6.6.1, as the difference of total energies with and without a core hole, corrected on a surface for the hole's periodic images. Each functional takes the same structure, which r²SCAN+rVV10 in our DFT code relaxed, mostly from a learned potential's proposal. Each element's binding energies are tied to one measured line, so the functionals' agreement on their size shows little, and it's their changes between members that test them. The runs have a frozen core, and on our test molecules r²SCAN's 2p shifts of Al, Si, P and S were on average 6 to 7% larger than all-electron PySCF's, by up to 0.6 eV, and some metals' were off by as large a share or more. A small shift whose initial- and final-state parts nearly cancel can be off by a larger one. A member with unlike atoms of an element gives the sort that its note names. Unless the quantity names an element, that atom can be of another element from one member to the next, as the one that binds comes first. Outside metals each face has its own zero, its vacuum level, so a change of binding energy between faces includes that of their potentials, and spectra wouldn't show it as it stands. Members can differ in their site and coverage, and their own records have the known errors."], "members": [{"member": "SiH3(NiPr2)", "note": "2p3/2 of Si in C6H14NSi, bonded to N, and to 3 Pt of the surface; its sort is unchecked against measurements", "r²SCAN": 99.74, "RPBE": 99.77, "PBEsol": 99.83}, {"member": "SiH3(NSi2H6)", "note": "2p3/2 of Si in H3NSi3, bonded to H and N, and to 3 Pt of the surface; its sort is unchecked against measurements", "r²SCAN": 100.15, "RPBE": 100.16, "PBEsol": 100.2}], "agreement": {"margin": 0.1, "all methods": {"on_each_member's_sign": {"agree": 2, "disagree": 0}, "on_each_pair's_order": {"agree": 1, "disagree": 0}}, "RPBE against r²SCAN": {"on_each_member's_sign": {"agree": 2, "disagree": 0}, "on_each_pair's_order": {"agree": 1, "disagree": 0}, "mean_difference": 0.02, "mean_absolute_difference_as_percent_of_the_mean_size": 0.0, "mean_absolute_difference_in_changes_between_members_as_percent_of_their_mean_size": 4.9}, "PBEsol against r²SCAN": {"on_each_member's_sign": {"agree": 2, "disagree": 0}, "on_each_pair's_order": {"agree": 1, "disagree": 0}, "mean_difference": 0.07, "mean_absolute_difference_as_percent_of_the_mean_size": 0.1, "mean_absolute_difference_in_changes_between_members_as_percent_of_their_mean_size": 9.8}}}, {"quantity": "shift of the named atom's line from the free molecule's, in eV", "methods_and_checks": ["Plane-wave PAW DFT in VASP 6.6.1, as the difference of total energies with and without a core hole, corrected on a surface for the hole's periodic images. Each functional takes the same structure, which r²SCAN+rVV10 in our DFT code relaxed, mostly from a learned potential's proposal. Each element's binding energies are tied to one measured line, so the functionals' agreement on their size shows little, and it's their changes between members that test them. The runs have a frozen core, and on our test molecules r²SCAN's 2p shifts of Al, Si, P and S were on average 6 to 7% larger than all-electron PySCF's, by up to 0.6 eV, and some metals' were off by as large a share or more. A small shift whose initial- and final-state parts nearly cancel can be off by a larger one. A member with unlike atoms of an element gives the sort that its note names. Unless the quantity names an element, that atom can be of another element from one member to the next, as the one that binds comes first. Outside metals each face has its own zero, its vacuum level, so a change of binding energy between faces includes that of their potentials, and spectra wouldn't show it as it stands. Members can differ in their site and coverage, and their own records have the known errors."], "members": [{"member": "SiH3(NiPr2)", "note": "2p3/2 of Si in C6H14NSi, bonded to N, and to 3 Pt of the surface; counted from free SiH3(NiPr2)'s Si bonded to 3 H and N; its sort is unchecked against measurements", "r²SCAN": -0.89, "RPBE": -1.05, "PBEsol": -0.72}, {"member": "SiH3(NSi2H6)", "note": "2p3/2 of Si in H3NSi3, bonded to H and N, and to 3 Pt of the surface; counted from free SiH3(NSi2H6)'s Si bonded to 3 H and N; its sort is unchecked against measurements", "r²SCAN": -1.22, "RPBE": -1.39, "PBEsol": -1.07}], "agreement": {"margin": 0.1, "all methods": {"on_each_member's_sign": {"agree": 2, "disagree": 0}, "on_each_pair's_order": {"agree": 1, "disagree": 0}}, "RPBE against r²SCAN": {"on_each_member's_sign": {"agree": 2, "disagree": 0}, "on_each_pair's_order": {"agree": 1, "disagree": 0}, "mean_difference": -0.165, "mean_absolute_difference_as_percent_of_the_mean_size": 15.6, "mean_absolute_difference_in_changes_between_members_as_percent_of_their_mean_size": 3.0}, "PBEsol against r²SCAN": {"on_each_member's_sign": {"agree": 2, "disagree": 0}, "on_each_pair's_order": {"agree": 1, "disagree": 0}, "mean_difference": 0.16, "mean_absolute_difference_as_percent_of_the_mean_size": 15.2, "mean_absolute_difference_in_changes_between_members_as_percent_of_their_mean_size": 6.1}}}, {"quantity": "N 1s binding energy from the Fermi level, in eV", "methods_and_checks": ["Plane-wave PAW DFT in VASP 6.6.1, as the difference of total energies with and without a core hole, corrected on a surface for the hole's periodic images. Each functional takes the same structure, which r²SCAN+rVV10 in our DFT code relaxed, mostly from a learned potential's proposal. Each element's binding energies are tied to one measured line, so the functionals' agreement on their size shows little, and it's their changes between members that test them. The runs have a frozen core, and on our test molecules r²SCAN's 2p shifts of Al, Si, P and S were on average 6 to 7% larger than all-electron PySCF's, by up to 0.6 eV, and some metals' were off by as large a share or more. A small shift whose initial- and final-state parts nearly cancel can be off by a larger one. A member with unlike atoms of an element gives the sort that its note names. Unless the quantity names an element, that atom can be of another element from one member to the next, as the one that binds comes first. Outside metals each face has its own zero, its vacuum level, so a change of binding energy between faces includes that of their potentials, and spectra wouldn't show it as it stands. Members can differ in their site and coverage, and their own records have the known errors."], "members": [{"member": "SiH3(NiPr2)", "note": "1s of N in C6H14NSi, bonded to 2 C and Si; its sort is unchecked against measurements", "r²SCAN": 397.78, "RPBE": 397.86, "PBEsol": 397.94}, {"member": "SiH3(NSi2H6)", "note": "1s of N in H3NSi3, bonded to 3 Si, and to Pt of the surface; its sort is unchecked against measurements", "r²SCAN": 397.0, "RPBE": 397.04, "PBEsol": 397.22}], "agreement": {"margin": 0.1, "all methods": {"on_each_member's_sign": {"agree": 2, "disagree": 0}, "on_each_pair's_order": {"agree": 1, "disagree": 0}}, "RPBE against r²SCAN": {"on_each_member's_sign": {"agree": 2, "disagree": 0}, "on_each_pair's_order": {"agree": 1, "disagree": 0}, "mean_difference": 0.06, "mean_absolute_difference_as_percent_of_the_mean_size": 0.0, "mean_absolute_difference_in_changes_between_members_as_percent_of_their_mean_size": 5.1}, "PBEsol against r²SCAN": {"on_each_member's_sign": {"agree": 2, "disagree": 0}, "on_each_pair's_order": {"agree": 1, "disagree": 0}, "mean_difference": 0.19, "mean_absolute_difference_as_percent_of_the_mean_size": 0.0, "mean_absolute_difference_in_changes_between_members_as_percent_of_their_mean_size": 7.7}}}, {"quantity": "shift from the substrate's own line, of a surface atom that the species has changed, in eV", "methods_and_checks": ["Plane-wave PAW DFT in VASP 6.6.1, as the difference of total energies with and without a core hole, corrected on a surface for the hole's periodic images. Each functional takes the same structure, which r²SCAN+rVV10 in our DFT code relaxed, mostly from a learned potential's proposal. Each element's binding energies are tied to one measured line, so the functionals' agreement on their size shows little, and it's their changes between members that test them. The runs have a frozen core, and on our test molecules r²SCAN's 2p shifts of Al, Si, P and S were on average 6 to 7% larger than all-electron PySCF's, by up to 0.6 eV, and some metals' were off by as large a share or more. A small shift whose initial- and final-state parts nearly cancel can be off by a larger one. A member with unlike atoms of an element gives the sort that its note names. Unless the quantity names an element, that atom can be of another element from one member to the next, as the one that binds comes first. Outside metals each face has its own zero, its vacuum level, so a change of binding energy between faces includes that of their potentials, and spectra wouldn't show it as it stands. Members can differ in their site and coverage, and their own records have the known errors."], "members": [{"member": "SiH3(NiPr2)", "note": "4f7/2 of surface Pt bonded to 9 Pt, and to Si of the species; its sort is unchecked against measurements", "r²SCAN": 0.31, "RPBE": 0.25, "PBEsol": 0.21}, {"member": "SiH3(NSi2H6)", "note": "4f7/2 of surface Pt bonded to H and 9 Pt, and to Si of the species; its sort is unchecked against measurements", "r²SCAN": 0.73, "RPBE": 0.64, "PBEsol": 0.59}], "agreement": {"margin": 0.1, "all methods": {"on_each_member's_sign": {"agree": 2, "disagree": 0}, "on_each_pair's_order": {"agree": 1, "disagree": 0}}, "RPBE against r²SCAN": {"on_each_member's_sign": {"agree": 2, "disagree": 0}, "on_each_pair's_order": {"agree": 1, "disagree": 0}, "mean_difference": -0.075, "mean_absolute_difference_as_percent_of_the_mean_size": 14.4, "mean_absolute_difference_in_changes_between_members_as_percent_of_their_mean_size": 7.1}, "PBEsol against r²SCAN": {"on_each_member's_sign": {"agree": 2, "disagree": 0}, "on_each_pair's_order": {"agree": 1, "disagree": 0}, "mean_difference": -0.12, "mean_absolute_difference_as_percent_of_the_mean_size": 23.1, "mean_absolute_difference_in_changes_between_members_as_percent_of_their_mean_size": 9.5}}}]}